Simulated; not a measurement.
{"formula": "Y2PtZn16", "space_group": "R3m", "property": "plasma frequency and Fermi velocity", "method": {"name": "r²SCAN", "program": "The DFT code and BoltzTraP2 26.3.1", "known_error": "In our tests on 28 metals, its plasma frequencies missed the measured ones by 13% in the median and were mostly too high, most of all in the magnets Fe and FeSn, at 1.7 and 2.6 times the measured."}, "notes": ["BoltzTraP2 interpolated the bands from 1572 irreducible k-points. The sums over the Fermi surface are at 300 K, without spin–orbit coupling. The plasma frequency is Drude's, unscreened. All electrons are taken to have one mean free path λ, which isn't calculated. Correlations that make electrons heavier are left out."], "values": {"plasma_frequency_eV": 3.48, "rms_fermi_velocity_1e5_m_per_s": 4.62, "resistivity_times_mean_free_path_1e-16_ohm_m2": 20.8, "lowest_plasma_frequency_eV": 3.3, "highest_plasma_frequency_eV": 3.82, "resistivity_times_mean_free_path_along_best_axis_1e-16_ohm_m2": 17.7, "resistivity_times_mean_free_path_along_worst_axis_1e-16_ohm_m2": 22.9}, "structure": {"cell": {"a": 8.851, "c": 12.999}, "sites": [["Y", "3a", 0, 0, 0], ["Y", "3a", 0, 0, 0.3284], ["Pt", "3a", 0, 0, 0.5619], ["Zn", "3a", 0, 0, 0.7639], ["Zn", "9b", 0.1639, 0.8361, 0.1486], ["Zn", "9b", 0.1656, 0.8344, 0.4947], ["Zn", "9b", 0.1714, 0.8286, 0.8432], ["Zn", "18c", 0.0419, 0.3748, 0.3276]], "relaxed_in": "r²SCAN", "starting_structure": "a calculated one from the Alexandria database"}, "ground_state": {"method": "r²SCAN", "program": "dft", "energy_above_hull_meV_per_atom": 6, "magnetic_order": "none"}, "notes_on_the_results": {"notes": ["The plasma frequency is 3.30 eV in the ab plane and 3.82 along c, with a root mean square of 3.48. On their own k-mesh, these sums have 0.34 states per eV and atom at the Fermi level.", "The resistivity times λ is 22.9 × 10⁻¹⁶ Ω m² in the ab plane and 17.7 along c, with a harmonic mean of 20.8."]}, "run_times": {"this_property": ["r²SCAN single point with band energies, 9 runs (19 atoms, 175 k-points): from 40 s (bands at 266 k-points) to 4.7 min (bands at 1,572 k-points) on 16 vCPUs, summing to 16 min.", "BoltzTraP2, band interpolation and Boltzmann transport, 5 runs (19 atoms): from 3 s (5 bands, 44 irreducible k-points) to 16 s (6 bands, 1,572 irreducible k-points) on 4 vCPUs (AMD EPYC), summing to 33 s.", "Together these used 4.4 vCPU-hours."]}}